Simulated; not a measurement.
{"formula": "Ag5Au2Al", "space_group": "Pbam", "property": "plasma frequency and Fermi velocity", "method": {"name": "r²SCAN", "program": "The DFT code and BoltzTraP2 26.3.1", "known_error": "In our tests on 28 metals, its plasma frequencies missed the measured ones by 13% in the median and were mostly too high, most of all in the magnets Fe and FeSn, at 1.7 and 2.6 times the measured."}, "notes": ["BoltzTraP2 interpolated the bands from 6335 irreducible k-points. The sums over the Fermi surface are at 300 K, without spin–orbit coupling. The plasma frequency is Drude's, unscreened. All electrons are taken to have one mean free path λ, which isn't calculated. Correlations that make electrons heavier are left out."], "values": {"plasma_frequency_eV": 6.78, "rms_fermi_velocity_1e5_m_per_s": 11.2, "resistivity_times_mean_free_path_1e-16_ohm_m2": 12.5, "lowest_plasma_frequency_eV": 6.29, "highest_plasma_frequency_eV": 7.35, "resistivity_times_mean_free_path_along_best_axis_1e-16_ohm_m2": 10.7, "resistivity_times_mean_free_path_along_worst_axis_1e-16_ohm_m2": 14.0}, "structure": {"cell": {"a": 5.823, "b": 11.634, "c": 4.017}, "sites": [["Ag", "2a", 0, 0, 0], ["Ag", "4g", 0.0335, 0.2533, 0], ["Ag", "4h", 0.2192, 0.8694, 0.5], ["Au", "4h", 0.2143, 0.6136, 0.5], ["Al", "2c", 0, 0.5, 0]], "relaxed_in": "r²SCAN", "starting_structure": "a calculated one from the Alexandria database"}, "ground_state": {"method": "r²SCAN", "program": "dft", "energy_above_hull_meV_per_atom": 32, "magnetic_order": "none"}, "notes_on_the_results": {"notes": ["The plasma frequency is 7.35 eV along c, 6.65 along b and 6.29 along a, with a root mean square of 6.78. On their own k-mesh, these sums have 0.24 states per eV and atom at the Fermi level.", "The resistivity times λ is 10.7 × 10⁻¹⁶ Ω m² along c, 13.3 along b and 14.0 along a, with a harmonic mean of 12.5."]}, "run_times": {"this_property": ["r²SCAN single point with band energies, 27 runs (16 atoms, 180 k-points): from 19 s (bands at 60 k-points) to 79 s (bands at 320 k-points) on 16 vCPUs, summing to 21 min.", "BoltzTraP2, band interpolation and Boltzmann transport, 5 runs (16 atoms): from 12 s (10 bands, 60 irreducible k-points) to 40 s (10 bands, 2,280 irreducible k-points) on 4 vCPUs (AMD EPYC), summing to 99 s.", "BoltzTraP2, band interpolation and Boltzmann transport (16 atoms, 10 bands, 6,335 irreducible k-points): 2.7 min on 32 vCPUs (AMD EPYC).", "Together these used 7.2 vCPU-hours."]}}